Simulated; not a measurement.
{"series": "Er on Zn's site in different crystals", "what_changes": "the host, in order of its band gap", "about": "These values are gathered from the members' own records, and the series may have further members that aren't given here. A pair of members is compared in the methods that have both. The methods disagree on it if two put it in opposite orders, each by more than any stated margin, and it's otherwise too close to tell if one is within that margin. Signs are counted likewise. A percentage is null where the mean size is within the margin. Agreement between methods doesn't show that they're right.", "quantities": [{"quantity": "the donor level, at which it stops being positive, in eV below the conduction-band bottom", "methods_and_checks": ["Each member is one guest atom in a supercell at one k-point, corrected for the cell's size, and usually by a larger cell in r²SCAN, which in narrow gaps has four. With VASP its structures were searched for in PBEsol and relaxed in r²SCAN, with rVV10 where that is named. The hybrids HSE06 and DD-RSH-CAM, in our DFT code, start mainly from those and from each other's, and r²SCAN's levels are set against HSE06's band edges, so the three aren't independent. Spin–orbit coupling is left out. Where an element has several sites, members may be on different ones. A value that isn't settled is left out, and the members' own records have further doubts. On 104 measured levels r²SCAN was 14% of the gap off on average, which passed our mark. It missed on 3d metals on a site and in Ge. On 105 measured levels HSE06 was 13% of the gap off on average, which passed our mark. It missed on 3d metals on a site, on interstitials and in Ge. On 98 measured levels DD-RSH-CAM was 16% of the gap off on average, which passed our mark. It missed on 3d metals on a site, on interstitials, in Ge, on single acceptors, on interstitial hydrogen and on 3d metals. The tests of the method as it's run here weren't blind: the calculation, and our rules for which values count, were refined after results on those cases had been seen, though nothing was fitted to them. In earlier blind tests against measurement, all three passed our mark on hydrogen and missed it on single donors, and r²SCAN passed it on 3d metals and missed it on single acceptors. A level in the gap is never negative, so the tally of signs says nothing here."], "members": [{"member": "ZnO (P6_3mc)", "note": "A hydrogen-like model gives it in each method. Its 4f electrons are held in the core.", "r²SCAN": 0.03, "HSE06": 0.03, "DD-RSH-CAM": 0.03}, {"member": "ZnInGaO4 (R3m)", "note": "A hydrogen-like model gives it in each method. Its 4f electrons are held in the core.", "r²SCAN": 0.03, "HSE06": 0.03, "DD-RSH-CAM": 0.03}, {"member": "ZnTe (F-43m)", "note": "It is (+1/−1) in each method. Its 4f electrons are held in the core.", "r²SCAN+rVV10": 0.32, "HSE06": 0.22, "DD-RSH-CAM": 0.47}, {"member": "ZnSe (F-43m)", "note": "A hydrogen-like model gives it in each method. Its 4f electrons are held in the core.", "r²SCAN": 0.02, "HSE06": 0.02, "DD-RSH-CAM": 0.02}, {"member": "MgZn7Se8 (F-43m)", "note": "A hydrogen-like model gives it in each method. Its 4f electrons are held in the core.", "r²SCAN": 0.02, "HSE06": 0.02, "DD-RSH-CAM": 0.02}, {"member": "Zn2SnO4 (P4_122)", "note": "A hydrogen-like model gives it in each method. Its 4f electrons are held in the core.", "r²SCAN": 0.03, "HSE06": 0.03, "DD-RSH-CAM": 0.03}, {"member": "MgZn3Se4 (P-43m)", "note": "A hydrogen-like model gives it in each method. Its 4f electrons are held in the core.", "r²SCAN": 0.03, "HSE06": 0.03, "DD-RSH-CAM": 0.03}, {"member": "Zn4SeS3 (P-43m)", "note": "It is (+1/−1) in r²SCAN and DD-RSH-CAM. A hydrogen-like model gives it in HSE06. Its 4f electrons are held in the core.", "r²SCAN": 0.07, "HSE06": 0.03, "DD-RSH-CAM": 0.23}, {"member": "MgZnSe2 (P-4m2)", "note": "It is (+1/−1) in DD-RSH-CAM. A hydrogen-like model gives it in r²SCAN+rVV10 and HSE06. Its 4f electrons are held in the core.", "r²SCAN+rVV10": 0.04, "HSE06": 0.04, "DD-RSH-CAM": 0.15}, {"member": "MgZnO2 (Pmc2_1)", "note": "A hydrogen-like model gives it in each method. Its 4f electrons are held in the core.", "r²SCAN": 0.08, "HSE06": 0.08, "DD-RSH-CAM": 0.08}, {"member": "ZnS (F-43m)", "note": "It is (+1/−1) in DD-RSH-CAM. A hydrogen-like model gives it in r²SCAN and HSE06. Its 4f electrons are held in the core.", "r²SCAN": 0.04, "HSE06": 0.04, "DD-RSH-CAM": 0.06}], "agreement": {"margin": 0.05, "all methods": {"on_each_member's_sign": {"agree": 2, "disagree": 0, "too_close_to_tell": 9}, "on_each_pair's_order": {"agree": 12, "disagree": 0, "too_close_to_tell": 43}}, "DD-RSH-CAM against HSE06": {"on_each_member's_sign": {"agree": 2, "disagree": 0, "too_close_to_tell": 9}, "on_each_pair's_order": {"agree": 12, "disagree": 0, "too_close_to_tell": 43}, "mean_difference": 0.0527, "mean_absolute_difference_as_percent_of_the_mean_size": 101.8, "mean_absolute_difference_in_changes_between_members_as_percent_of_their_mean_size": null}, "r²SCAN against HSE06": {"on_each_member's_sign": {"agree": 1, "disagree": 0, "too_close_to_tell": 8}, "on_each_pair's_order": {"agree": 2, "disagree": 0, "too_close_to_tell": 34}, "mean_difference": 0.00444, "mean_absolute_difference_as_percent_of_the_mean_size": null, "mean_absolute_difference_in_changes_between_members_as_percent_of_their_mean_size": null}, "r²SCAN+rVV10 against HSE06": {"on_each_member's_sign": {"agree": 1, "disagree": 0, "too_close_to_tell": 1}, "on_each_pair's_order": {"agree": 1, "disagree": 0}, "mean_difference": 0.05, "mean_absolute_difference_as_percent_of_the_mean_size": 38.5, "mean_absolute_difference_in_changes_between_members_as_percent_of_their_mean_size": 55.6}}}, {"quantity": "the acceptor level, at which it turns negative, in eV above the valence-band top", "methods_and_checks": ["Each member is one guest atom in a supercell at one k-point, corrected for the cell's size, and usually by a larger cell in r²SCAN, which in narrow gaps has four. With VASP its structures were searched for in PBEsol and relaxed in r²SCAN, with rVV10 where that is named. The hybrids HSE06 and DD-RSH-CAM, in our DFT code, start mainly from those and from each other's, and r²SCAN's levels are set against HSE06's band edges, so the three aren't independent. Spin–orbit coupling is left out. Where an element has several sites, members may be on different ones. A value that isn't settled is left out, and the members' own records have further doubts. On 104 measured levels r²SCAN was 14% of the gap off on average, which passed our mark. It missed on 3d metals on a site and in Ge. On 105 measured levels HSE06 was 13% of the gap off on average, which passed our mark. It missed on 3d metals on a site, on interstitials and in Ge. On 98 measured levels DD-RSH-CAM was 16% of the gap off on average, which passed our mark. It missed on 3d metals on a site, on interstitials, in Ge, on single acceptors, on interstitial hydrogen and on 3d metals. The tests of the method as it's run here weren't blind: the calculation, and our rules for which values count, were refined after results on those cases had been seen, though nothing was fitted to them. In earlier blind tests against measurement, all three passed our mark on hydrogen and missed it on single donors, and r²SCAN passed it on 3d metals and missed it on single acceptors. A level in the gap is never negative, so the tally of signs says nothing here."], "members": [{"member": "ZnO (P6_3mc)", "note": "None is counted, though there may be one, in each method. Its 4f electrons are held in the core."}, {"member": "ZnInGaO4 (R3m)", "note": "None is counted, though there may be one, in each method. Its 4f electrons are held in the core."}, {"member": "ZnTe (F-43m)", "note": "It is (+1/−1) in each method. Its 4f electrons are held in the core.", "r²SCAN+rVV10": 2.0, "HSE06": 2.11, "DD-RSH-CAM": 2.34}, {"member": "ZnSe (F-43m)", "note": "None was found in each method. Its 4f electrons are held in the core."}, {"member": "MgZn7Se8 (F-43m)", "note": "None was found in each method. Its 4f electrons are held in the core."}, {"member": "Zn2SnO4 (P4_122)", "note": "None is counted, though there may be one, in each method. Its 4f electrons are held in the core."}, {"member": "MgZn3Se4 (P-43m)", "note": "None was found in each method. Its 4f electrons are held in the core."}, {"member": "Zn4SeS3 (P-43m)", "note": "It is (+1/−1) in r²SCAN and DD-RSH-CAM. None was found in HSE06. Its 4f electrons are held in the core.", "r²SCAN": 2.96, "DD-RSH-CAM": 3.48}, {"member": "MgZnSe2 (P-4m2)", "note": "It is (+1/−1) in DD-RSH-CAM. None was found in r²SCAN+rVV10 and HSE06. Its 4f electrons are held in the core.", "DD-RSH-CAM": 3.6}, {"member": "MgZnO2 (Pmc2_1)", "note": "None is counted, though there may be one, in each method. Its 4f electrons are held in the core."}, {"member": "ZnS (F-43m)", "note": "It is (+1/−1) in DD-RSH-CAM. None was found in r²SCAN and HSE06. Its 4f electrons are held in the core.", "DD-RSH-CAM": 4.03}]}, {"quantity": "formation energy from the elements at 0 K, with the Fermi level in mid-gap, in eV", "methods_and_checks": ["The guest comes from its element at 0 K, and any atom that it replaces returns to its own, so no compound limits their chemical potentials. The Fermi level is in the middle of HSE06's gap, and each method has its own lowest charge there. The elements have r²SCAN's structures and magnetic orders in each method, but for weak moments and moves worth under 0.05 eV, and any change that r²SCAN found in a larger supercell is added in each. Unless it's noted otherwise, the r²SCAN and rev-vdW-DF2 values are VASP's, shifted by our DFT code's difference from it on single points in r²SCAN. The HSE06 value comes from the same code and supercells as its levels, with no dispersion forces. The rev-vdW-DF2 value comes from single points in VASP on r²SCAN's structures and spins, at each charge within 0.5 eV of the lowest in r²SCAN. HSE06's and rev-vdW-DF2's formation energies haven't been checked against measurements."], "members": [{"member": "ZnO (P6_3mc)", "note": "The shift of VASP's values is 0.31 eV upwards. The 4f electrons of Er are held in the core, in the metal too, which may move all these values alike by some tenths of an eV. Its 4f electrons are held in the core.", "r²SCAN": -4.91, "HSE06": -4.71, "rev-vdW-DF2": -4.61}, {"member": "ZnInGaO4 (R3m)", "note": "The shift of VASP's values is 0.34 eV upwards. The 4f electrons of Er are held in the core, in the metal too, which may move all these values alike by some tenths of an eV. Its 4f electrons are held in the core.", "r²SCAN": -5.43, "HSE06": -5.28, "rev-vdW-DF2": -5.1}, {"member": "ZnTe (F-43m)", "note": "The 4f electrons of Er are held in the core, in the metal too, which may move all these values alike by some tenths of an eV. Its 4f electrons are held in the core.", "r²SCAN+rVV10": -0.81, "HSE06": -0.59, "rev-vdW-DF2": -0.42}, {"member": "ZnSe (F-43m)", "note": "The 4f electrons of Er are held in the core, in the metal too, which may move all these values alike by some tenths of an eV. Its 4f electrons are held in the core.", "r²SCAN": -1.81, "HSE06": -1.65, "rev-vdW-DF2": -1.45}, {"member": "MgZn7Se8 (F-43m)", "note": "The 4f electrons of Er are held in the core, in the metal too, which may move all these values alike by some tenths of an eV. Its 4f electrons are held in the core.", "r²SCAN": -1.99, "HSE06": -1.82, "rev-vdW-DF2": -1.58}, {"member": "Zn2SnO4 (P4_122)", "note": "The shift of VASP's values is 0.30 eV upwards. The 4f electrons of Er are held in the core, in the metal too, which may move all these values alike by some tenths of an eV. Its 4f electrons are held in the core.", "r²SCAN": -5.45, "HSE06": -5.29, "rev-vdW-DF2": -5.05}, {"member": "MgZn3Se4 (P-43m)", "note": "The 4f electrons of Er are held in the core, in the metal too, which may move all these values alike by some tenths of an eV. Its 4f electrons are held in the core.", "r²SCAN": -2.04, "HSE06": -1.89, "rev-vdW-DF2": -1.66}, {"member": "Zn4SeS3 (P-43m)", "note": "The 4f electrons of Er are held in the core, in the metal too, which may move all these values alike by some tenths of an eV. Its 4f electrons are held in the core.", "r²SCAN": -1.87, "HSE06": -1.71, "rev-vdW-DF2": -1.53}, {"member": "MgZnSe2 (P-4m2)", "note": "The 4f electrons of Er are held in the core, in the metal too, which may move all these values alike by some tenths of an eV. Its 4f electrons are held in the core.", "r²SCAN+rVV10": -2.15, "HSE06": -1.95, "rev-vdW-DF2": -1.74}, {"member": "MgZnO2 (Pmc2_1)", "note": "The shift of VASP's values is 0.33 eV upwards. The 4f electrons of Er are held in the core, in the metal too, which may move all these values alike by some tenths of an eV. Its 4f electrons are held in the core.", "r²SCAN": -4.64, "HSE06": -4.45, "rev-vdW-DF2": -4.35}, {"member": "ZnS (F-43m)", "note": "The 4f electrons of Er are held in the core, in the metal too, which may move all these values alike by some tenths of an eV. Its 4f electrons are held in the core.", "r²SCAN": -1.81, "HSE06": -1.64, "rev-vdW-DF2": -1.48}], "agreement": {"margin": 0.1, "all methods": {"on_each_member's_sign": {"agree": 11, "disagree": 0}, "on_each_pair's_order": {"agree": 47, "disagree": 0, "too_close_to_tell": 8}}, "rev-vdW-DF2 against HSE06": {"on_each_member's_sign": {"agree": 11, "disagree": 0}, "on_each_pair's_order": {"agree": 47, "disagree": 0, "too_close_to_tell": 8}, "mean_difference": 0.183, "mean_absolute_difference_as_percent_of_the_mean_size": 6.5, "mean_absolute_difference_in_changes_between_members_as_percent_of_their_mean_size": 3.0}, "r²SCAN against HSE06": {"on_each_member's_sign": {"agree": 9, "disagree": 0}, "on_each_pair's_order": {"agree": 31, "disagree": 0, "too_close_to_tell": 5}, "mean_difference": -0.168, "mean_absolute_difference_as_percent_of_the_mean_size": 5.3, "mean_absolute_difference_in_changes_between_members_as_percent_of_their_mean_size": 1.0}, "r²SCAN+rVV10 against HSE06": {"on_each_member's_sign": {"agree": 2, "disagree": 0}, "on_each_pair's_order": {"agree": 1, "disagree": 0}, "mean_difference": -0.21, "mean_absolute_difference_as_percent_of_the_mean_size": 16.5, "mean_absolute_difference_in_changes_between_members_as_percent_of_their_mean_size": 1.5}}}]}